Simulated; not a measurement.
{"formula": "CuHg2GaSe4", "space_group": "I-4", "property": "a calculation that gave no result", "of": {"calculation": "a search for hops corrected by DFT", "settings": {"ion": "Cu", "by": "interstitial", "directions": 1}}, "method": {"name": "a search for hops corrected by DFT, for the crystal as relaxed in r²SCAN+rVV10", "program": "UPET 0.3.1, and the DFT code"}, "notes": ["The remaining notes are on the crystal's structure and ground state.", "r²SCAN+rVV10 puts Cu's and Ag's filled d levels too high, so such a compound's gap is typically 0.6 to 1.1 eV too narrow, and can close."], "structure": {"cell": {"a": 5.9, "c": 11.474}, "sites": [["Cu", "2a", 0, 0, 0], ["Hg", "2b", 0, 0, 0.5], ["Hg", "2c", 0, 0.5, 0.25], ["Ga", "2d", 0, 0.5, 0.75], ["Se", "8g", 0.2115, 0.2487, 0.8768]], "relaxed_in": "r²SCAN+rVV10", "starting_structure": "a calculated one from the Alexandria database"}, "ground_state": {"method": "r²SCAN+rVV10", "program": "dft", "energy_above_hull_meV_per_atom": 10, "magnetic_order": "none"}, "notes_on_the_results": {"notes": ["No barrier is given for interstitial Cu, since what the learned potential takes for a saddle is, in DFT, lower than the place that it leads from, so the true saddle wasn't found. The search ran in the learned potential PET-MAD, in a supercell of 64 atoms that repeats every 11.8 Å, with the crystal's lattice held. The interstitial is neutral, since the crystal is a metal. As the potential relaxes it, without DFT, the interstitial can rest in several forms. Form A is at (0.36, 0.57, 0.29), with 3 Se at 2.36 to 2.60 Å, 1 Hg at 2.61 Å, 1 Ga at 2.86 Å and 1 Cu at 2.51 Å. Form B, which is 0.16 eV higher, is at (0.47, 0.51, 0.25), with 4 Se at 2.49 to 2.70 Å, 3 Hg at 2.90 to 3.25 Å, 2 Ga at 2.99 to 3.06 Å and 1 Cu at 2.63 Å. Form C, which is 0.09 eV higher, is at (0.41, 0.45, 0.20), with 3 Se at 2.39 to 2.50 Å, 2 Hg at 2.75 Å and 1 Ga at 2.86 Å. Form D, which is 0.22 eV higher, is at (0.39, 0.14, 0.04), with 3 Se at 2.37 to 2.50 Å, 1 Hg at 2.59 Å, 1 Ga at 2.75 Å and 1 Cu at 2.47 Å. In r²SCAN+rVV10, with the potential's correction for the cell's size, form A is the lowest, and form C is 0.10 eV higher, form D is 0.15 eV higher and form B is 0.19 eV higher. Energies are counted from the interstitial's lowest form, and the potential's values, with the same correction for the cell's size, are in brackets. Those values, all of the potential's other figures below and the lengths of the hops come from structures that the potential relaxed and DFT didn't. The interstitial's hops calculated in r²SCAN+rVV10 are one from form C to form B, of 0.81 Å along ⟨111⟩, with its saddle at 0.12 eV (0.16); one from form A to form B, of 1.17 Å, at 0.14 eV (0.16); one from form D to form D, of 2.07 Å in the ab plane, at 0.23 eV (0.29); one from form C to form B, of 4.00 Å, at 0.30 eV (0.44); one from form C to form D, of 2.54 Å along ⟨201⟩, at 0.31 eV (0.42); one from form C to form D, of 3.23 Å, at 0.32 eV (0.41); one from form A to form A, of 3.17 Å, at 0.33 eV (0.40); one from form C to form D, of 3.81 Å, at 0.34 eV (0.43); one from form D to form D, of 3.62 Å, at 0.34 eV (0.43); one from form A to form D, of 4.01 Å, at 0.34 eV (0.45); one from form D to form B, of 3.95 Å, at 0.34 eV (0.44); one from form C to form D, of 4.28 Å, at 0.34 eV (0.43); another from form A to form D, of 4.01 Å, at 0.34 eV (0.45). For the lowest interstitial, the form that is 0.10 eV higher, the form that is 0.15 eV higher, the saddle at 0.12 eV, the saddle at 0.14 eV, the saddle at 0.23 eV, the saddle at 0.32 eV, the saddle at 0.34 eV, the saddle at 0.34 eV, the saddle at 0.30 eV and the saddle at 0.34 eV, DFT's energy is that of a structure which the potential relaxed and DFT didn't. The potential's own energies, on structures that it relaxed and DFT didn't, give 0.40 eV. Taken as they stand, DFT's give a path in the ab plane at 0.30 eV, which includes −0.02 eV for the cell's size, from structures that the potential relaxed and DFT didn't. That figure fails a check, so it may be far off, and doesn't count as a value. In the supercell the potential has 0.40 eV for the saddle that limits its own easiest path, and on the same structures, with no atom moved, a second potential, PET-OMat, has 0.34 eV."]}, "run_times": {"this_calculation": ["The learned potential PET-MAD, relaxations and nudged elastic bands for an interstitial's hops, then single points of the smaller cell in PET-OMat (65 atoms, at least 33 paths, minima and saddles relaxed again with 321 atoms): 66 min on 16 vCPUs (Intel Xeon).", "The learned potential PET-MAD, finite-difference Hessian to precondition DFT's steps, 17 runs (65 atoms): 33 to 64 s each on 4 vCPUs, summing to 13 min.", "r²SCAN+rVV10 single point, 23 runs (65 atoms, 32 k-points): 81 s to 6.2 min each on 16 vCPUs, summing to 53 min.", "Together these used 32 vCPU-hours."]}}